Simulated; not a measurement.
{"formula": "Ba2Pd3Zn5", "space_group": "Ibam", "property": "plasma frequency and Fermi velocity", "method": {"name": "r²SCAN", "program": "The DFT code and BoltzTraP2 26.3.1", "known_error": "In our tests on 28 metals, its plasma frequencies missed the measured ones by 13% in the median and were mostly too high, most of all in the magnets Fe and FeSn, at 1.7 and 2.6 times the measured."}, "notes": ["BoltzTraP2 interpolated the bands from 1718 irreducible k-points. The sums over the Fermi surface are at 300 K, without spin–orbit coupling. The plasma frequency is Drude's, unscreened. All electrons are taken to have one mean free path λ, which isn't calculated. Correlations that make electrons heavier are left out."], "structure": {"cell": {"a": 10.381, "b": 12.837, "c": 6.387}, "sites": [["Ba", "8j", 0.2376, 0.1239, 0], ["Pd", "4a", 0, 0, 0.25], ["Pd", "8j", 0.1327, 0.3814, 0], ["Zn", "4b", 0.5, 0, 0.25], ["Zn", "8g", 0, 0.2674, 0.25], ["Zn", "8j", 0.1133, 0.8718, 0]], "relaxed_in": "r²SCAN", "starting_structure": "a calculated one from the Alexandria database"}, "values": {"plasma_frequency_eV": 3.64, "rms_fermi_velocity_1e5_m_per_s": 5.21, "resistivity_times_mean_free_path_1e-16_ohm_m2": 21.0, "lowest_plasma_frequency_eV": 3.37, "highest_plasma_frequency_eV": 3.88, "resistivity_times_mean_free_path_along_best_axis_1e-16_ohm_m2": 19.6, "resistivity_times_mean_free_path_along_worst_axis_1e-16_ohm_m2": 22.8}, "ground_state": {"method": "r²SCAN", "program": "dft", "energy_above_hull_meV_per_atom": 45, "magnetic_order": "none"}, "notes_on_the_results": {"notes": ["The plasma frequency is 3.88 eV along b, 3.64 along c and 3.37 along a, with a root mean square of 3.64. On their own k-mesh, these sums have 0.40 states per eV and atom at the Fermi level.", "The resistivity times λ is 19.6 × 10⁻¹⁶ Ω m² along b, 21.0 along c and 22.8 along a, with a harmonic mean of 21.0."]}, "run_times": {"this_property": ["r²SCAN single point with band energies, 10 runs (20 atoms, 96 k-points): from 18 s (bands at 38 k-points) to 3.6 min (bands at 859 k-points) on 16 vCPUs, summing to 14 min.", "BoltzTraP2, band interpolation and Boltzmann transport, 5 runs (20 atoms, 8 bands): from 5 s (38 irreducible k-points) to 19 s (1,718 irreducible k-points) on 4 vCPUs (AMD EPYC), summing to 44 s.", "Together these used 3.9 vCPU-hours."]}}